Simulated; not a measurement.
{"formula": "AgAu3Sn2", "space_group": "Cmcm", "property": "Bader charges", "method": {"name": "r²SCAN, with Bader's analysis of the density", "program": "our DFT code", "known_error": "In our tests on over 100 crystals, our DFT code's and VASP's mean charges of an element differed by 0.01 e in the median, and by about 0.3 e at most, in perchlorates, where our DFT code's match a calculation with all the electrons."}, "notes": ["A Bader charge is not an oxidation state: in a salt it's usually smaller, and in an alloy it also counts how the atoms share the space.", "Our own script averages the atoms' charges, and gives any maximum of the density on a bond between two like atoms of a non-metal or metalloid to those atoms.", "Electrons between the atoms, as in an electride, count as an atom's unless the density has a maximum there.", "The values leave out spin–orbit coupling."], "structure": {"cell": {"a": 13.037, "b": 7.216, "c": 5.617}, "sites": [["Ag", "4c", 0, 0.3552, 0.25], ["Au", "4a", 0, 0, 0], ["Au", "8e", 0.3286, 0, 0], ["Sn", "8g", 0.1618, 0.8342, 0.25]], "relaxed_in": "r²SCAN", "starting_structure": "a calculated one from the Alexandria database"}, "values": {"mean_charges_e": {"Ag": 0.2, "Au": -0.57, "Sn": 0.76}, "mean_basin_volumes_Å3": {"Ag": 20.3, "Au": 23.2, "Sn": 21.1}}, "ground_state": {"method": "r²SCAN", "program": "our DFT code", "energy_above_hull_meV_per_atom": 51, "magnetic_order": "none"}, "run_times": {"this_property": ["Our DFT code, r²SCAN single point with Bader charges (12 atoms, 360 k-points): 31 s on 16 vCPUs (Intel Xeon)."]}}